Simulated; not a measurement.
{"reaction": "PtMe2(cod) → PtMe2 + cod", "what": "Loss of cod from (1,5-cyclooctadiene)dimethylplatinum as a neutral molecule, in the gas", "ligands": {"Me": "methyl", "cod": "1,5-cyclooctadiene"}, "about": "Each species is calculated as one uncharged molecule in vacuum, in its lowest form found, whatever its form in a real solid, liquid or vapour. Molecules are chosen to fill series, and some have never been made.", "series": ["Loss of cod from MMe2(cod) as a neutral molecule, in the gas"], "method": {"program": "The DFT code, in Gaussian basis sets, with all electrons and scalar relativity (X2C).", "structures": "Shapes, conformers and spins were searched with the learned potential OrbMol-v2. The lowest few of each spin were then relaxed in PBE0-D3(BJ), which also gave the harmonic vibrations. That used x2c-TZVPPall on C and H, and the energies' basis on other atoms.", "energies": "Single points on those structures, each with a search for lower electronic states, in x2c-TZVPPall (quadruple zeta from K on) with added diffuse functions, and with no counterpoise correction. Open shells are unrestricted, and so is a singlet where that lowers it. Each species has the spin that is lowest in ωB97M-V, which is the main method. ωB97M(2) is a double hybrid. Its second-order term can fail badly for a partly filled d shell, above all in the first row.", "CCSD(T)": "On restricted Hartree–Fock orbitals, in x2c-TZVPPall, plus MP2's change on going to x2c-QZVPPall with added diffuse functions. Hf to Hg instead have cc-pwCVTZ-PP and cc-pwCVQZ-PP, with core potentials. The valence is correlated, with any shells just under it, and the rest is frozen. It isn't extrapolated to a complete basis.", "thermal_terms": "An ideal gas at 1 bar, of rigid rotors with PBE0-D3(BJ)'s unscaled harmonic vibrations. The entropy of modes under about 100 cm⁻¹ is damped by Grimme's formula. Only one conformer counts, so entropies and free energies of floppy molecules are rough. All the methods share these terms, and the spin–orbit shift.", "charges_and_bond_orders": "Intrinsic charges and spin populations come from the DFT code's own form of intrinsic atomic orbitals, and bond orders are Wiberg–Mayer indices in similar orbitals.", "spin_orbit_coupling": "Its shift is that of self-consistent two-component PBE0, in a triple-zeta basis with spin–orbit core potentials on heavy atoms. A light degenerate radical has its first-order lowering instead, and a free F, Cl or Br atom has its hydride's shift plus that lowering (an atom's from the DFT code's built-in PBE atom)."}, "check_against_measurements": "This reaction counts as unchecked, as the check had too few cases like it. On 25 measured binding enthalpies of neutral ligands (mostly CO on transition metals, and amines and ethers on group 13), ωB97M-V is off by a mean of 13 kJ/mol (12%), and misses the marks that were set beforehand.", "check_of_the_search": "Of 139 random reactions that were searched again, with 2.5 times the effort and other random starts, 0 of 263 species and 2 of 32 saddles came out over 4 kJ/mol lower. The largest fall in a barrier was 41 kJ/mol (13%). The reaction enthalpies moved by a mean of 0.1 kJ/mol (0.04%). That leaves out 1 whose repeat hadn't ended.", "products_less_reactants": {"enthalpy_at_298_K_kJ_per_mol": {"ωB97M-V": 234.0, "PBE0-D3(BJ)": 236.7, "r²SCAN-D4": 240.2, "ωB97M(2)": 259.9, "CCSD(T)": 234.5}, "agreement": "The 5 values agree on its sign. They span 26 kJ/mol, or 11% of ωB97M-V's.", "its_parts_kJ_per_mol": {"ωB97M-V electronic energy": 239.5, "spin–orbit shift": 1.6, "PBE0-D3(BJ) zero-point energy": -10.2, "heating to 298 K": 3.1}, "PBE0-D3(BJ)_entropy_at_298_K_J_per_mol_K": 209, "ωB97M-V_Gibbs_energy_at_1_bar_kJ_per_mol": {"298 K": 172, "500 K": 130, "700 K": 90}, "D3(BJ)_dispersion's_part_of_PBE0's_value_kJ_per_mol": 27.9}, "the_broken_bond_in_PBE0-D3(BJ)": {"ligand": "cod", "binds": "by 4 of its 4 possible donor atoms", "distances_Å": {"Pt–C": [2.199, 2.2, 2.223, 2.224]}, "sum_of_those_bonds'_orders": 1.37, "ligand's_intrinsic_charge_e": -0.09, "ligand's_Bader_charge_e": 0.09, "electronic_energy_to_part_the_unrelaxed_fragments_kJ_per_mol": 324, "their_relaxation_afterwards_kJ_per_mol": {"the rest": -27, "the ligand": -54}}, "ceilings_on_the_rate": {"method": "A rough ceiling, as no path was searched: the equilibrium constant, times the rate at which the two products would rejoin if every collision of hard spheres 5 Å across did so, and at most kT/h. A barrier to rejoining, a change of spin or the need to line up makes the real rate lower, perhaps by powers of ten. It's the forward rate alone, in the high-pressure limit, so a small molecule at a reactor's pressure can be far slower, and a surface far faster. The rates aren't checked against measurements, and an error of 10 kJ/mol changes one 8-fold at 300 °C. The methods share their entropies, whose error can be tenfold too, and isn't in the spread.", "200 °C": {"log10_of_the_rate_per_s": {"ωB97M-V": -5.3, "PBE0-D3(BJ)": -5.6, "r²SCAN-D4": -6.0, "ωB97M(2)": -8.2, "CCSD(T)": -5.4}, "spread_across_methods_in_powers_of_ten": 2.9, "in_ωB97M-V": {"set_by": "the products' parting", "ΔH_kJ_per_mol": 232, "log10_of_the_prefactor_of_exp(−ΔH/RT)_per_s": 20.3}}, "300 °C": {"log10_of_the_rate_per_s": {"ωB97M-V": -0.9, "PBE0-D3(BJ)": -1.1, "r²SCAN-D4": -1.4, "ωB97M(2)": -3.2, "CCSD(T)": -0.9}, "spread_across_methods_in_powers_of_ten": 2.4, "in_ωB97M-V": {"set_by": "the products' parting", "ΔH_kJ_per_mol": 231, "log10_of_the_prefactor_of_exp(−ΔH/RT)_per_s": 20.1}}, "400 °C": {"log10_of_the_rate_per_s": {"ωB97M-V": 2.2, "PBE0-D3(BJ)": 2.0, "r²SCAN-D4": 1.7, "ωB97M(2)": 0.2, "CCSD(T)": 2.2}, "spread_across_methods_in_powers_of_ten": 2.0, "in_ωB97M-V": {"set_by": "the products' parting", "ΔH_kJ_per_mol": 229, "log10_of_the_prefactor_of_exp(−ΔH/RT)_per_s": 20.0}}}, "species": [{"species": "PtMe2(cod)", "name": "(1,5-cyclooctadiene)dimethylplatinum", "formula": "C10H18Pt", "spin": "singlet", "spins_tried": ["singlet", "triplet"], "starts_relaxed": {"by the learned potential": 46, "by DFT, until clearly higher": 3}, "in_PBE0-D3(BJ)": {"bonds_to_the_centre": [{"ligand": "Me", "count": 2, "distances_Å": {"Pt–C": 2.052}, "bond_order": 0.7, "relaxed_force_constant_N_per_m": 246, "ligand's_intrinsic_charge_e": -0.34}, {"ligand": "cod", "count": 1, "binds": "by 4 of its 4 possible donor atoms", "distances_Å": {"Pt–C": [2.199, 2.2, 2.223, 2.224]}, "sum_of_those_bonds'_orders": 1.37, "ligand's_intrinsic_charge_e": -0.09}], "angles_degrees": {"C–Pt–C": [86], "C–Pt–cod": [137]}, "centre's_charge_e": {"intrinsic": 0.76, "Bader": 0.41}, "dipole_moment_D": 3.68, "highest_filled_level_eV": -6.27, "orbital_gap_eV": 5.4, "zero_point_energy_kJ_per_mol": 672.9, "entropy_at_298_K_J_per_mol_K": 458, "strongest_harmonic_infrared_bands_[cm⁻¹,km/mol]": [[3016, 110], [3027, 66], [3076, 68], [3089, 60], [3112, 85]], "atoms_Å": "Pt 0.000 0.000 0.000; C 1.460 0.282 -1.415; H 2.051 1.163 -1.147; H 2.141 -0.571 -1.490; H 1.032 0.471 -2.402; C -0.978 1.571 -0.885; H -0.290 2.379 -1.144; H -1.772 1.978 -0.252; H -1.433 1.224 -1.818; C -0.377 -0.507 3.037; C 1.112 -0.679 2.710; C 1.383 -1.113 1.297; C 0.659 -2.043 0.577; C -0.496 -2.848 1.123; C -1.861 -2.201 0.861; C -1.856 -0.701 0.952; C -1.177 0.057 1.886; H -0.471 0.168 3.890; H -0.812 -1.454 3.356; H 1.619 0.277 2.858; H 1.573 -1.380 3.416; H 2.366 -0.849 0.919; H 1.114 -2.422 -0.332; H -0.350 -3.019 2.190; H -0.484 -3.836 0.659; H -2.613 -2.618 1.543; H -2.189 -2.463 -0.147; H -2.644 -0.206 0.392; H -1.460 1.100 1.971"}}, {"species": "PtMe2", "name": "dimethylplatinum", "formula": "C2H6Pt", "spin": "singlet", "spins_tried": ["singlet", "triplet"], "starts_relaxed": {"by the learned potential": 22, "by DFT, until clearly higher": 2}, "in_PBE0-D3(BJ)": {"bonds_to_the_centre": [{"ligand": "Me", "count": 2, "distances_Å": {"Pt–C": 1.958}, "bond_order": 0.99, "relaxed_force_constant_N_per_m": 292, "ligand's_intrinsic_charge_e": -0.13}], "angles_degrees": {"C–Pt–C": [106]}, "centre's_charge_e": {"intrinsic": 0.26, "Bader": 0.08}, "dipole_moment_D": 0.08, "highest_filled_level_eV": -6.39, "orbital_gap_eV": 4.74, "zero_point_energy_kJ_per_mol": 188.0, "entropy_at_298_K_J_per_mol_K": 318, "strongest_harmonic_infrared_bands_[cm⁻¹,km/mol]": [[732, 17], [804, 31], [1242, 39], [2976, 28], [3091, 29]], "atoms_Å": "Pt 0.000 0.000 0.000; C -1.822 0.662 0.277; H -1.915 1.707 -0.022; H -1.979 0.576 1.364; H -2.554 0.044 -0.246; C 0.331 0.108 -1.926; H -0.356 -0.531 -2.484; H 0.277 1.138 -2.283; H 1.359 -0.267 -2.047"}}, {"species": "cod", "name": "1,5-cyclooctadiene", "formula": "C8H12", "smiles": "C1=C\\CC/C=C\\CC/1", "spin": "singlet"}], "run_times": ["search over shapes, conformers and spins, with the learned potential OrbMol-v2, 3 runs (9 to 29 atoms): 30 to 197 s each on 4 vCPUs (AMD EPYC).", "PBE0-D3(BJ) relaxations and vibrations, in the DFT code (29 atoms): 313 s on 16 vCPUs (AMD EPYC).", "single points in four functionals, with PBE0's charges and bond orders, in the DFT code (29 atoms): 194 s on 16 vCPUs (AMD EPYC).", "PBE0-D3(BJ) relaxations and vibrations, in the DFT code (9 atoms): 200 s on 4 vCPUs (AMD EPYC).", "single points in four functionals, with PBE0's charges and bond orders, in the DFT code (9 atoms): 239 s on 4 vCPUs (AMD EPYC).", "PBE0-D3(BJ) relaxations and vibrations, in the DFT code (20 atoms): 44 s on 8 vCPUs (AMD EPYC).", "single points in four functionals, with PBE0's charges and bond orders, in the DFT code (20 atoms): 51 s on 8 vCPUs (AMD EPYC).", "PBE0 single points without and with spin–orbit coupling, in the DFT code, 2 runs (20 to 29 atoms): 7 to 29 s each on 8 vCPUs (AMD EPYC).", "CCSD(T) in a triple-zeta basis, and MP2 in a quadruple-zeta one, in the DFT code (29 atoms): 65 s on one H200.", "PBE0 single points without and with spin–orbit coupling, in the DFT code (9 atoms): 12 s on 4 vCPUs (AMD EPYC).", "CCSD(T) in a triple-zeta basis, and MP2 in a quadruple-zeta one, in the DFT code, 2 runs (9 to 20 atoms): 32 to 336 s each on 16 vCPUs (AMD EPYC).", "PBE0-D3(BJ) single points of the two unrelaxed fragments, in the DFT code (9 atoms): 22 s on 8 vCPUs (AMD EPYC)."]}